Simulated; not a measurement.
{"step": "Ni(CH3N(CH3)CH2C(CH3)O)* → Ni* + CH3N(CH3)CH2C(CH3)O*", "face": "Ni₂Al₃(10-11)", "about": "Part of a network of reactions for the thermal atomic layer deposition of Ni2Al3 on itself. The slab was cut from the crystal at rev-vdW-DF2's lattice (a = 4.023, c = 4.895 Å), and is 8.5 Å thick, with its lowest 56% of atoms held and Al outermost. In rev-vdW-DF2 it had the lowest surface energy of 27 endings of 9 low-index faces that aren't polar, each in its smallest cell, at chemical potentials midway between those of the film's equilibria with its two neighbouring solids. In rev-vdW-DF2's tests of this slab with Cl, CO and an adatom, a finer k-mesh than the energies' moved an energy of adsorption by up to 0.01 eV (0.9%), a wider cell (where the site was the same) by 0.01 eV (0.9%), and more held layers by 0.04 eV (2.9%), where the percentages are of those energies' mean size.", "method": "Plane-wave PAW DFT in our DFT code. rev-vdW-DF2 made the structures and vibrations, from starts that learned potentials proposed, and r²SCAN+rVV10, optB88-vdW and RPBE are single points on those structures. optB88-vdW is close kin to rev-vdW-DF2, so their agreement shows little, and RPBE has no dispersion, so it binds large fragments too weakly. A star marks what is adsorbed. Each fragment is alone in its cell on a clean face, where a film that grows is crowded and rough. Energies are electronic, with no zero-point energy unless they say so. The slab is Al60Ni30, with its lowest 50 atoms held, in a cell of 1.21 nm² by 27.5 Å, with a dipole correction. Its k-mesh is 2×2 shifted for structures and 3×3 for energies, which are extrapolated from a Gaussian smearing of 0.2 eV. Each energy had a search for lower electronic states. rev-vdW-DF2's also tested for a magnet, and the other methods have spin only where it found one. Wavenumbers are with the slab held still, so by the reduced mass the stretch of a bond to one of its atoms is too low, by up to about half where that atom is much the lighter. Reactants and products are each at their lowest found, and apart, from runs that aren't among those timed here. Atoms count as bonded within 1.22 times the sum of their covalent radii plus 0.1 Å, and hollows of different stacking aren't told apart.", "search": "The learned potential PET-MAD began 32 scans, and refined the lowest, which it also tried at 24 other places. Another learned potential climbed from 32 copies of the lowest tops. DFT tried 2 of the lowest paths, and a lower one may exist. Moves between sites and conformers are taken to be faster than the step. One calculator jumped between all these structures, which is the likely cause of any warning on its trajectory's energy.", "known_errors": ["Against 15 barriers of small molecules on Ru, Rh, Ir and NiAl, derived from measurements (three are those of functionals that match molecular beams, one of them RPBE), the mean absolute error was 0.41 eV (46% of the mean size) in rev-vdW-DF2, 0.50 (55%) in r²SCAN+rVV10, 0.35 (39%) in optB88-vdW and 0.16 (18%) in RPBE. On average rev-vdW-DF2 put the 7 from the gas 0.56 eV (77%) too low, the 5 splittings on the surface 0.29 eV (31%) too low and the 3 recombinations 0.28 eV (22%) too high. In rev-vdW-DF2, 29 differences between them of over 0.2 eV (0.87 on average) were 58% off, and 86% had the right sign. So rev-vdW-DF2 missed our pass mark (0.2 eV and 25%, with differences under 50% off and 85% right in sign). RPBE met it. Trends between faces are barely tested. No measured case had a halogen, a precursor or a large ligand, or was on Mo or a silicide.", "In all 26 whole reactions that were checked against tabulated enthalpies (of metal halides, carbonyls and RuO₄), all four methods put the way from the gaseous precursor to the film too far uphill, by a mean 1.6 to 1.9 eV a molecule (47% to 57% of the mean size). Their spread doesn't show this error, and how it's shared among the steps is unknown.", "A random 162 steps were searched again on PET-MAD alone, about three times as hard and from another seed. In rev-vdW-DF2 its top was over 0.1 eV lower (about 14% of a typical barrier) in 24, and that much higher in 11. Only 10 of the lower ones were converged saddles that lead to the products, and those were at most 0.5 eV lower.", "As a test of the program alone, VASP made r²SCAN+rVV10 single points on the same structures for 1099 steps of smaller fragments without spin. Its barriers differed from our DFT code's by a mean 0.004 eV (0.6% of their mean size), and by at most 0.03."], "top_above_the_reactants_eV": {"r²SCAN+rVV10": 0.85, "optB88-vdW": 0.81, "RPBE": 0.99}, "reaction_energy_eV": {"rev-vdW-DF2": -0.29, "r²SCAN+rVV10": -0.16, "optB88-vdW": -0.31, "RPBE": -0.24, "range": "0.15 eV, 60% of their mean size (0.15 eV without RPBE)", "signs": "agree"}, "rates": {"about": "By transition-state theory, at kT/h over the highest in free energy of the top and the two sides, with no tunnelling, diffusion or count of equivalent paths. Where two fragments meet, a constant is per site, and is to be multiplied by both coverages. The adsorbate's atoms vibrate harmonically on a rigid slab, with imaginary modes and those under 50 cm⁻¹ raised to that, which understates the entropy of what is loosely bound.", "°C": [200, 300, 400], "forward": {"rev-vdW-DF2_zero_point_change_to_the_top_eV": -0.02, "rev-vdW-DF2_prefactor_over_the_top_at_300_°C_per_s": "1.0e+12", "log10_rate_constant_per_s": {"rev-vdW-DF2": [3.9, 5.3, 6.3], "r²SCAN+rVV10": [3.1, 4.7, 5.8], "optB88-vdW": [3.6, 5.0, 6.1], "RPBE": [1.7, 3.5, 4.8], "range": [2.2, 1.8, 1.5], "range_without_RPBE": [0.8, 0.6, 0.5]}}, "backward": {"rev-vdW-DF2_zero_point_change_to_the_top_eV": -0.03, "rev-vdW-DF2_prefactor_over_the_top_at_300_°C_per_s": "2.6e+12", "log10_rate_constant_per_s": {"rev-vdW-DF2": [1.4, 3.3, 4.7], "r²SCAN+rVV10": [1.9, 3.8, 5.1], "optB88-vdW": [0.8, 2.9, 4.3], "RPBE": [-0.3, 1.9, 3.5], "range": [2.2, 1.9, 1.6], "range_without_RPBE": [1.1, 0.9, 0.8]}}}, "in_rev-vdW-DF2": {"apart": {"Ni(CH3N(CH3)CH2C(CH3)O)*": "Ni to 4 Al; C to 1 Al; O to 1 Al", "Ni*": "Ni to 4 Al", "CH3N(CH3)CH2C(CH3)O*": "C to 1 Al; O to 1 Al; N to 1 Al"}, "along_the_path": {"before": {"eV_against_the_top_on_the_structures_mesh": -0.45, "parting_Ni1–C16_Å": 2.3, "bonded": "Ni to 4 Al; C to 1 Al; O to 1 Al; N to 1 Al"}, "top": {"eV_against_the_top_on_the_structures_mesh": 0.0, "parting_Ni1–C16_Å": 2.57, "bonded": "Ni to 4 Al; C to 1 Al; O to 1 Al; N to 1 Al"}, "after": {"eV_against_the_top_on_the_structures_mesh": -1.39, "parting_Ni1–C16_Å": 4.19, "bonded": "Ni to 8 Al; C to 1 Al; O to 1 Al; N to 1 Al"}}, "at_the_top": {"bonds_to_the_slab_Å": {"Ni1–Al(s)": [2.22, 2.31, 2.38, 2.42], "C6–Al(s)": [2.07], "O7–Al(s)": [1.79], "N11–Al(s)": [2.2]}, "own_bonds_Å": {"C2–C6": 1.53, "C6–O7": 1.45, "C6–C8": 1.53, "C8–N11": 1.5, "N11–C12": 1.48, "N11–C16": 1.49}, "bader_charge_e": -3.24, "bader_charges_e": {"Ni1": -1.63, "C2": 0.01, "C6": -0.08, "O7": -1.3, "C8": 0.28, "N11": -1.09, "C12": 0.28, "C16": 0.23}, "work_function_eV": {"clean": 3.87, "with_it": 3.5}, "largest_move_of_a_slab_atom_Å": 0.73, "wavenumbers_cm-1": "78 91 99 127 173 176 181 207 223 227 261 281 290 322 342 367 412 453 507 540 598 805 828 900 930 968 976 1007 1060 1067 1118 1126 1160 1207 1276 1329 1343 1347 1394 1407 1414 1420 1432 1434 1443 1448 2716 2820 2876 2909 2911 2925 2948 2981 2983 3009 3024", "structure_Å": "Ni1 0.00 0.00 0.76; C2 -4.83 -3.00 2.88; H3 -5.79 -2.77 2.38; H4 -4.77 -4.09 3.01; H5 -4.87 -2.53 3.88; C6 -3.65 -2.43 2.09; O7 -3.84 -1.00 2.00; C8 -2.41 -2.83 2.89; H9 -2.51 -2.54 3.96; H10 -2.35 -3.93 2.85; N11 -1.08 -2.30 2.43; C12 0.00 -3.13 3.03; H13 0.97 -2.70 2.77; H14 -0.06 -4.15 2.64; H15 -0.11 -3.15 4.13; C16 -0.95 -0.92 2.97; H17 0.03 -0.48 2.65; H18 -0.94 -0.94 4.07; H19 -1.82 -0.32 2.64; Al(s) -1.91 0.78 -0.27; Al(s) 1.82 -1.36 -0.07; Al(s) 1.66 1.32 0.11; Al(s) -0.72 -2.21 0.27; Al(s) -3.49 -3.12 0.14; Al(s) -4.19 -0.39 0.36"}}, "doubts": ["Some of these results are doubtful; see the notes after them."], "notes_on_the_results": {"doubts": ["On a rigid slab the saddle has no imaginary mode, so its lowest one is left out of the rates.", "The minimum just after the top lies 0.36 eV below the products apart, so the way back from there is that much higher."]}, "run_times": ["a search for a fragment's poses with the learned potential PET-MAD (109 atoms): 750 s on 16 vCPUs (Intel Xeon).", "a search for a step's saddles with the learned potential PET-MAD (109 atoms): 2,634 s on 16 vCPUs (Intel Xeon).", "rev-vdW-DF2 search for a saddle and its ends in our DFT code, with the learned potential PET-MAD choosing the steps (109 atoms): 757 s on 16 vCPUs (AMD EPYC).", "rev-vdW-DF2 relaxation of a slab in our DFT code (90 atoms): 31 s on 16 vCPUs (AMD EPYC).", "rev-vdW-DF2 single point on a slab in our DFT code, with a search for lower electronic states, 3 runs (90 to 109 atoms): 22 to 587 s each on 16 vCPUs (AMD EPYC, Intel Xeon).", "r²SCAN+rVV10 single point on a slab in our DFT code, with a search for lower electronic states, 2 runs (90 to 109 atoms): 209 to 551 s each on 16 vCPUs (Intel Xeon).", "optB88-vdW single point on a slab in our DFT code, with a search for lower electronic states, 2 runs (90 to 109 atoms): 81 to 123 s each on 16 vCPUs (AMD EPYC, Intel Xeon).", "RPBE single point on a slab in our DFT code, with a search for lower electronic states, 2 runs (90 to 109 atoms): 92 to 205 s each on 16 vCPUs (Intel Xeon).", "searches for saddles and their ends with a learned potential, and not DFT (109 atoms): 33 s on one shared H100.", "rev-vdW-DF2 force constants of an adsorbate by finite differences in our DFT code, 4 runs (109 atoms): 374 to 1,778 s each on 16 vCPUs (AMD EPYC, Intel Xeon)."]}